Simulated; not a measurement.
{"formula": "Ni2AlO2(BO3)", "space_group": "Pbam", "property": "band gap", "method": {"name": "HSE06, without phonons or spin–orbit coupling", "program": "dft", "known_error": "In our tests on 44 magnetic insulators of 3d metals, HSE06 missed the measured gap, mostly an edge of absorption, by 0.7 eV on average, and was usually too wide."}, "notes": ["HSE06's band edges were sought on its k-mesh, at points where the ground state's bands lie at or near their edges, and where its own levels pointed to a narrower gap. So a place that symmetry doesn't fix is usually taken from those bands, and is only rough.", "Excitations within a partly filled d shell can absorb light far below this gap.", "Coordinates of k are in the reciprocal axes of the conventional cell.", "The remaining notes are on the crystal's structure and ground state.", "r²SCAN+U can choose the wrong magnetic order, or give one to a crystal that really has none."], "structure": {"cell": {"a": 9.232, "b": 12.014, "c": 2.891}, "sites": [["Ni", "2a", 0, 0, 0], ["Ni", "2d", 0, 0.5, 0.5], ["Ni", "4g", 0.0041, 0.2799, 0], ["Al", "4h", 0.2384, 0.8857, 0.5], ["B", "4h", 0.2328, 0.139, 0.5], ["O", "4g", 0.1147, 0.8569, 0], ["O", "4g", 0.1278, 0.4215, 0], ["O", "4h", 0.1192, 0.6402, 0.5], ["O", "4h", 0.1573, 0.0394, 0.5], ["O", "4h", 0.1611, 0.2397, 0.5]], "relaxed_in": "r²SCAN+U (U = 2.4 eV on Ni)", "starting_structure": "a calculated one from the Materials Project"}, "values": {"band_gap_eV": 4.81, "gap_type": "direct", "valence_top_at": "near k = (0.5, 0, 0.15)", "conduction_bottom_at": "near k = (0.5, 0, 0.15)", "least_direct_gap_eV": 4.81, "sizes_of_the_largest_moments_within_atomic_spheres_μB": {"Ni": 1.7, "O": 0.12}}, "ground_state": {"method": "r²SCAN+U", "program": "dft", "energy_above_hull_meV_per_atom": 0, "band_gap_eV": 3.57, "magnetic_order": "antiferromagnetic"}, "run_times": {"this_property": ["HSE06 single point with band energies (36 atoms, 24 k-points, bands at 5 k-points, spin-polarised): 69 s on 16 vCPUs (AMD EPYC)."]}}